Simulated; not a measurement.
{"formula": "KPrF4", "space_group": "Pnma", "property": "large polarons", "method": {"name": "r²SCAN, by Fröhlich's model and Feynman's solution of it, from the band masses, the Born charges and the vibrations at Γ", "program": "our DFT code", "known_error": "In our tests on six simple semiconductors and halides, the electrons' coupling lay within 20% of the value that follows from measurements in five (listed by Devreese, arXiv:cond-mat/0004497) and was half of it in CuCl (whose measured phonon we took from memory), and holes, edges of d or f bands and compounds of Pb, Bi or Po weren't tested; none of those tests used our PAW files with 4f in the core."}, "notes": ["With 4f held in the core, the band edges are those of the other electrons, and the real crystal may have a 4f level between them.", "Masses are in electron masses, at the polar phonons' energy from each band edge, and α is the Fröhlich coupling. The model leaves out short-range forces, which can trap a carrier whatever its α.", "Here k is in the reciprocal vectors of the cell that is given.", "The remaining notes are on the crystal's structure and ground state.", "Pr is calculated as trivalent, with its 4f electrons held in the core, so their moment and levels are left out. Its PAW file is pslibrary's, regenerated with an added f projector that was set by agreement with VASP.", "Pr's filled 4f level can really lie above the anions' bands, and narrow the gap greatly.", "The gap in r²SCAN is usually too narrow, unless a real 4f level lies inside it."], "caution": "The crystal's structure or ground state is in some doubt; see the notes after the results.", "structure": {"cell": {"a": 6.257, "b": 3.78, "c": 15.594}, "sites": [["K", "4c", 0.2213, 0.25, 0.203], ["Pr", "4c", 0.2517, 0.25, 0.9386], ["F", "4c", 0.0053, 0.25, 0.0593], ["F", "4c", 0.0886, 0.25, 0.8045], ["F", "4c", 0.1014, 0.25, 0.3646], ["F", "4c", 0.1373, 0.25, 0.5365]], "relaxed_in": "r²SCAN", "starting_structure": "a measured one from the Crystallography Open Database"}, "values": {"electron_frohlich_coupling": 5.07, "electron_polaron_binding_meV": 260, "electron_polaron_mass_m_e": null, "hole_frohlich_coupling": null, "hole_polaron_binding_meV": null, "hole_polaron_mass_m_e": null, "mean_longitudinal_polar_phonon_meV": 48}, "ground_state": {"method": "r²SCAN", "program": "our DFT code", "energy_above_hull_meV_per_atom": 0, "magnetic_order_without_4f_moments": "none"}, "notes_on_the_results": {"notes": ["ε∞ is 2.32 and ε₀ is 7.04, and 1/ε∞ − 1/ε₀, as a mean over directions, is 0.288. The longitudinal polar modes that screen most lie between 34 and 53 meV.", "Electrons, at Γ: the conductivity mass is 1.4, and α uses ⟨√m⟩² = 1.1, over 2 bands. Summed over the polar modes, α is 5.07, and with a mean phonon of 48 meV the length √(ħ/2mω) is 8.7 Å. The polaron is bound by 260 meV, and its mass is 6.6. With the band's anisotropy, the coupling adds to the polaron's mass, to first order, as α = 5.70 would in a round band. The bands' mixing, which is left out, would make the polaron heavier. By direction and band, the masses run from about 0.74 to 10 or more, so one mass stands for them only roughly. The polaron's mass counts as no value, since at so strong a coupling it rises steeply with any error in α, and the carrier may trap itself.", "Holes, at a point near k = (0, 0.2, 0): the conductivity mass is 18, and α uses ⟨√m⟩² = 12. Summed over the polar modes, α is 16.77, and with a mean phonon of 48 meV the length √(ħ/2mω) is 2.6 Å. The polaron is bound by 1560 meV, and its mass is 26000. By direction and band, the masses run from about 5.9 to 21 or more, so one mass stands for them only roughly. The polaron's binding and mass are unsure, since so strongly coupled a carrier may well trap itself and hop, which a large polaron's model doesn't describe. Many carriers would lie further from the edge than the band was followed, so the conductivity mass and the polaron's mass are rough. None of these numbers for the holes counts as a value, since in r²SCAN another valley at a point near k = (0.47, 0.38, 0), or a flat stretch of the band, lies within 0.05 eV of their edge, and the model leaves that out.", "Each band within 0.12 eV of an edge is calculated out to 0.4 Å⁻¹ from it, and interpolated smoothly between the calculated directions. The conductivity mass is from the carriers' mean squared speed in those bands, by Boltzmann's weights. Their kT is set to two fifths of the phonons' energy, so that a parabolic band's current would be carried at that energy.", "For the coupling and the range of masses, a band is taken as a parabola in each direction, which understates α and the polaron's mass where it flattens further out. Where it doesn't reach the phonons' energy, the parabola is fitted where it comes nearest to that, and is rough. In the coupling, a split-off band counts by its Boltzmann factor at 300 K, or is left out if it's over 0.04 eV away and flat in some direction. A polaron's mass is the conductivity mass times the factor that Feynman's whole solution gives for the ellipsoid that best fits its band.", "The remaining notes are on the crystal's structure and ground state.", "Learned potentials relaxed some other structures of this formula and put them higher, and DFT didn't calculate them, so one may still be lower."]}, "run_times": {"this_property": ["Our DFT code, r²SCAN DFPT Γ-point phonons, permittivity and Born charges with their ground state (24 atoms, 24 k-points): 6.4 min on 16 vCPUs (Intel Xeon).", "Our DFT code, r²SCAN single point with band energies, 2 runs (24 atoms, 24 k-points): 15 s (bands at 56 k-points) and 19 s (bands at 98 k-points) on 16 vCPUs (Intel Xeon).", "Our DFT code, r²SCAN single point with band energies, 2 runs (24 atoms, 24 k-points): 20 s (bands at 8 k-points) and 27 s (bands at 15 k-points) on 4 vCPUs (Intel Xeon).", "Together these used 1.9 vCPU-hours."]}}